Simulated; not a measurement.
{"formula": "Sr6Mg3Zn", "space_group": "P2_1/m", "property": "Bader charges", "method": {"name": "r²SCAN, with Bader's analysis of the density", "program": "our DFT code", "known_error": "In our tests on over 100 crystals, our DFT code's and VASP's mean charges of an element differed by 0.01 e in the median, and by about 0.3 e at most, in perchlorates, where our DFT code's match a calculation with all the electrons."}, "notes": ["Sites are numbered by element in the order of the structure's list, and are given only where an element's atoms differ by 0.05 e or more.", "A Bader charge is not an oxidation state: in a salt it's usually smaller, and in an alloy it also counts how the atoms share the space.", "Our own script averages the atoms' charges, and gives any maximum of the density on a bond between two like atoms of a non-metal or metalloid to those atoms.", "Electrons between the atoms, as in an electride, count as an atom's unless the density has a maximum there."], "structure": {"cell": {"a": 10.196, "b": 5.947, "c": 13.723, "beta": 110.88}, "sites": [["Sr", "2e", 0.0123, 0.25, 0.1445], ["Sr", "2e", 0.2669, 0.25, 0.5048], ["Sr", "2e", 0.4847, 0.25, 0.3372], ["Sr", "2e", 0.5892, 0.25, 0.0876], ["Sr", "2e", 0.7193, 0.25, 0.8471], ["Sr", "2e", 0.9696, 0.25, 0.6486], ["Mg", "2e", 0.2049, 0.25, 0.9559], ["Mg", "2e", 0.3368, 0.25, 0.7741], ["Mg", "2e", 0.8385, 0.25, 0.3552], ["Zn", "2e", 0.6268, 0.25, 0.5903]], "relaxed_in": "r²SCAN", "starting_structure": "a calculated one from the Alexandria database"}, "values": {"mean_charges_e": {"Sr": 1.06, "Mg": -1.46, "Zn": -1.97}, "charges_of_unlike_sites_e": {"Sr1": 0.98, "Sr2": 1.13, "Sr3": 1.09, "Sr4": 1.05, "Sr5": 1.02, "Sr6": 1.09, "Mg1": -1.81, "Mg2": -1.21, "Mg3": -1.37}, "mean_basin_volumes_Å3": {"Sr": 28.3, "Mg": 55.5, "Zn": 52.7}}, "ground_state": {"method": "r²SCAN", "program": "our DFT code", "energy_above_hull_meV_per_atom": 56, "magnetic_order": "none"}, "run_times": {"this_property": ["Our DFT code, r²SCAN single point with Bader charges (20 atoms, 120 k-points): 43 s on 16 vCPUs (Intel Xeon)."]}}